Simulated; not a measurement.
{"formula": "Cs2ZnSn3Se8", "space_group": "P2_12_12_1", "property": "formation and cohesive energy", "units": {"formation energy": "eV per atom", "cohesive energy": "eV per atom"}, "notes": ["The measured volume is a single paper's, mostly at room temperature, and other papers' can differ from it by 1 or 2%.", "These energies are for 0 K, without zero-point motion, and without spin–orbit coupling unless their method names it.", "The starting structure is a measured one from the Crystallography Open Database, with 56 atoms in the primitive cell.", "A method without structure_from relaxed the crystal itself. Its time sums all of its runs on this crystal, with any search of magnetic orders. A method with structure_from starts from that ground state, whose runs its time leaves out, and so does one with relaxed_again_from, which then relaxes the crystal by its own method. Runs on elements and free atoms, which many crystals share, are mostly left out too. Machines differ, so like runs' times can differ severalfold. K-points are counted before symmetry."], "caution": "Some of these results are doubtful; see the notes after them.", "calculated": {"the local density approximation": [{"method": "LDA", "program": "our DFT code", "notes": ["Its PAW files were made for PBE, and in tests two programs' LDA formation energies typically differed by 0.01 eV per atom, and by 0.02 in oxides."], "values": {"formation energy": -0.639}, "volume_above_measured_percent": -7.9, "vCPU_hours": 3.8, "longest_run": "Our DFT code, LDA single point with band energies (56 atoms, 16 k-points, bands at 80 k-points): 4.2 min on 16 vCPUs (Intel Xeon)"}], "GGAs": [{"method": "AM05", "program": "VASP 6.6.1", "caution": "Some of these results are doubtful; see the notes after them.", "values": {"formation energy": -0.671}, "volume_above_measured_percent": 10.5}, {"method": "BLYP", "program": "our DFT code", "caution": "Some of these results are doubtful; see the notes after them.", "values": {"formation energy": -0.7}, "volume_above_measured_percent": 30.2, "vCPU_hours": 3.8, "longest_run": "Our DFT code, BLYP single point with band energies (56 atoms, 4 k-points, bands at 68 k-points): 5.0 min on 16 vCPUs (AMD EPYC)"}, {"method": "PBE", "program": "VASP 6.6.1", "caution": "Some of these results are doubtful; see the notes after them.", "values": {"formation energy": -0.686}, "volume_above_measured_percent": 13.5}, {"method": "PBE", "program": "our DFT code", "caution": "Some of these results are doubtful; see the notes after them.", "values": {"formation energy": -0.687}, "volume_above_measured_percent": 13.3, "vCPU_hours": 2.4, "longest_run": "Our DFT code, PBE relaxation (56 atoms, 24 k-points, 6 steps): 2.1 min on 16 vCPUs (AMD EPYC)"}, {"method": "PBEsol", "program": "our DFT code", "values": {"formation energy": -0.648}, "volume_above_measured_percent": -1.1, "vCPU_hours": 2.1, "longest_run": "Our DFT code, PBEsol single point (56 atoms, 6 k-points, spin-polarised): 2.3 min on 16 vCPUs (Intel Xeon)"}, {"method": "PBEsol", "program": "VASP 6.6.1", "values": {"formation energy": -0.647}, "volume_above_measured_percent": -1.3}, {"method": "revPBE", "program": "our DFT code", "caution": "Some of these results are doubtful; see the notes after them.", "values": {"formation energy": -0.68}, "volume_above_measured_percent": 28.5, "vCPU_hours": 4.1, "longest_run": "Our DFT code, revPBE single point with band energies (56 atoms, 4 k-points, bands at 69 k-points): 5.4 min on 16 vCPUs (Intel Xeon)"}, {"method": "RPBE", "program": "our DFT code", "caution": "Some of these results are doubtful; see the notes after them.", "values": {"formation energy": -0.68}, "volume_above_measured_percent": 30.3, "vCPU_hours": 3.9, "longest_run": "Our DFT code, RPBE single point with band energies (56 atoms, 4 k-points, bands at 69 k-points): 5.1 min on 16 vCPUs (AMD EPYC)"}], "GGAs with dispersion forces": [{"method": "BEEF-vdW", "program": "VASP 6.6.1", "values": {"formation energy": -0.709}, "volume_above_measured_percent": 14.1}, {"method": "optB86b-vdW", "program": "VASP 6.6.1", "values": {"formation energy": -0.675}, "volume_above_measured_percent": -0.6}, {"method": "optB88-vdW", "program": "VASP 6.6.1", "values": {"formation energy": -0.695}, "volume_above_measured_percent": 1.6}, {"method": "PBE+D3", "program": "our DFT code", "values": {"formation energy": -0.654}, "volume_above_measured_percent": -0.8, "vCPU_hours": 2.3, "longest_run": "Our DFT code, PBE+D3 single point (56 atoms, 6 k-points, spin-polarised): 2.5 min on 16 vCPUs (Intel Xeon)"}, {"method": "rev-vdW-DF2", "program": "VASP 6.6.1", "values": {"formation energy": -0.668}, "volume_above_measured_percent": 0.1}, {"method": "revPBE+D3", "program": "our DFT code", "values": {"formation energy": -0.627}, "volume_above_measured_percent": -2.1, "vCPU_hours": 1.8, "longest_run": "Our DFT code, revPBE+D3 relaxation (56 atoms, 6 k-points, 8 steps): 77 s on 16 vCPUs (AMD EPYC)"}, {"method": "rVV10", "program": "VASP 6.6.1", "values": {"formation energy": -0.657}, "volume_above_measured_percent": 2.2}, {"method": "vdW-DF-cx", "program": "VASP 6.6.1", "values": {"formation energy": -0.658}, "volume_above_measured_percent": -2.2}, {"method": "vdW-DF2", "program": "VASP 6.6.1", "values": {"formation energy": -0.684}, "volume_above_measured_percent": 13.5}, {"method": "vdW-DF3-opt2", "program": "VASP 6.6.1", "values": {"formation energy": -0.659}, "volume_above_measured_percent": -1.4}], "meta-GGAs": [{"method": "LAK", "program": "VASP 6.6.1", "values": {"formation energy": -0.779}, "volume_above_measured_percent": 8.4}, {"method": "MS2", "program": "VASP 6.6.1", "values": {"formation energy": -0.71}, "volume_above_measured_percent": 6.3}, {"method": "r²SCAN", "program": "our DFT code", "values": {"formation energy": -0.81, "cohesive energy": 3.16}, "volume_above_measured_percent": 5.8, "vCPU_hours": 2.1, "longest_run": "Our DFT code, r²SCAN single point with band energies (56 atoms, 6 k-points, bands at 27 k-points): 82 s on 16 vCPUs (AMD EPYC)"}, {"method": "r²SCAN", "program": "VASP 6.6.1", "values": {"formation energy": -0.808, "cohesive energy": 3.15}, "volume_above_measured_percent": 5.9}, {"method": "r²SCAN+D3", "program": "our DFT code", "values": {"formation energy": -0.804}, "volume_above_measured_percent": 0.7, "vCPU_hours": 2.4, "longest_run": "Our DFT code, r²SCAN+D3 single point with band energies (56 atoms, 6 k-points, bands at 27 k-points): 1.8 min on 16 vCPUs (AMD EPYC)"}, {"method": "r²SCAN+D4", "program": "our DFT code", "values": {"formation energy": -0.797}, "volume_above_measured_percent": 2.2, "vCPU_hours": 2.1, "longest_run": "Our DFT code, r²SCAN+D4 single point with band energies (56 atoms, 6 k-points, bands at 27 k-points): 88 s on 16 vCPUs (AMD EPYC)"}, {"method": "r²SCAN+rVV10", "program": "our DFT code", "values": {"formation energy": -0.804, "cohesive energy": 3.32}, "volume_above_measured_percent": -0.2, "vCPU_hours": 2.8, "longest_run": "Our DFT code, r²SCAN+rVV10 single point (56 atoms, 6 k-points, spin-polarised): 3.2 min on 16 vCPUs (Intel Xeon)"}, {"method": "SCAN", "program": "VASP 6.6.1", "values": {"formation energy": -0.75}, "volume_above_measured_percent": 5.3}, {"method": "r²SCAN+rVV10, corrected for spin–orbit coupling", "program": "our DFT code", "structure_from": "r²SCAN+rVV10", "spin_orbit_shift_from": {"formation energy": "r²SCAN+rVV10+SOC in our DFT code"}, "values": {"formation energy": -0.802}, "vCPU_hours": 1.2, "longest_run": "Our DFT code, r²SCAN+rVV10+SOC single point with band energies (56 atoms, 4 k-points, bands at 12 k-points): 4.6 min on 16 vCPUs (AMD EPYC)"}, {"method": "r²SCAN, corrected for spin–orbit coupling", "program": "our DFT code", "structure_from": "r²SCAN", "spin_orbit_shift_from": {"formation energy": "r²SCAN+SOC in our DFT code"}, "values": {"formation energy": -0.807}, "vCPU_hours": 1.6, "longest_run": "Our DFT code, r²SCAN+SOC single point with band energies (56 atoms, 4 k-points, bands at 12 k-points): 5.9 min on 16 vCPUs (Intel Xeon)"}], "hybrid functionals": [{"method": "B3LYP", "program": "our DFT code", "caution": "Some of these results are doubtful; see the notes after them.", "values": {"formation energy": -0.792}, "volume_above_measured_percent": 24.5, "vCPU_hours": 5.9, "longest_run": "Our DFT code, r²SCAN single point with band energies (56 atoms, 6 k-points, bands at 69 k-points): 4.3 min on 16 vCPUs (AMD EPYC)"}, {"method": "HSE06", "program": "our DFT code", "caution": "Some of these results are doubtful; see the notes after them.", "values": {"formation energy": -0.781}, "volume_above_measured_percent": 11.8, "vCPU_hours": 11, "longest_run": "Our DFT code, r²SCAN single point (56 atoms, 24 k-points): 4.7 min on 16 vCPUs (Intel Xeon)"}, {"method": "HSE06+D3", "program": "our DFT code", "values": {"formation energy": -0.792}, "volume_above_measured_percent": -4.7, "vCPU_hours": 8.7, "longest_run": "Our DFT code, r²SCAN+rVV10 relaxation (56 atoms, 24 k-points, 8 steps): 4.5 min on 16 vCPUs (Intel Xeon)"}, {"method": "HSEsol", "program": "our DFT code", "values": {"formation energy": -0.771}, "volume_above_measured_percent": 1.2, "vCPU_hours": 362, "longest_run": "Our DFT code, HSEsol single point with band energies, unfinished (56 atoms, 4 k-points, bands at 2 k-points): 10 h on 32 vCPUs (AMD EPYC)"}, {"method": "PBE0", "program": "our DFT code", "caution": "Some of these results are doubtful; see the notes after them.", "values": {"formation energy": -0.792}, "volume_above_measured_percent": 11.3, "vCPU_hours": 11, "longest_run": "Our DFT code, PBE0 relaxation (56 atoms, 2 k-points, 10 steps): 7.9 min on 32 vCPUs (Intel Xeon)"}, {"method": "r²SCAN0", "program": "our DFT code", "values": {"formation energy": -0.866}, "volume_above_measured_percent": 5.2, "vCPU_hours": 8.8, "longest_run": "Our DFT code, r²SCAN0 single point with band energies (56 atoms, 4 k-points, bands at 2 k-points): 5.4 min on 32 vCPUs (AMD EPYC)"}, {"method": "r²SCANh", "program": "our DFT code", "values": {"formation energy": -0.834}, "volume_above_measured_percent": 5.6, "vCPU_hours": 7.8, "longest_run": "Our DFT code, r²SCANh single point with band energies (56 atoms, 4 k-points, bands at 2 k-points): 4.3 min on 32 vCPUs (AMD EPYC)"}, {"method": "HSE06, corrected for spin–orbit coupling", "program": "our DFT code", "structure_from": "HSE06", "spin_orbit_shift_from": {"formation energy": "r²SCAN+SOC in our DFT code"}, "caution": "Some of these results are doubtful; see the notes after them.", "values": {"formation energy": -0.778}, "vCPU_hours": 18, "longest_run": "Our DFT code, HSE06+SOC single point (56 atoms, 4 k-points): 30 min on 32 vCPUs (Intel Xeon)"}]}, "without_a_value": [{"methods": ["HSE06 in VASP"], "why": "It gave no result. The cell is over our size limit for HSE06 in VASP, which counts its volume, electrons and k-points."}, {"methods": ["r²SCAN in ABINIT"], "why": "It gave no result. Our own script stopped ABINIT's run of band energies, because its log had been silent for 30 minutes. But ABINIT logs only the first k-point of such a run, so it was probably still working. That is listed as an error, though the stop was ours."}, {"methods": ["revTPSS in VASP"], "why": "Our set-up doesn't run it."}, {"methods": ["r²SCAN-L in VASP"], "why": "Our set-up doesn't run it."}, {"methods": ["OFR2 in VASP"], "why": "Our set-up doesn't run it."}], "notes_on_the_results": {"notes_on_several_methods": [{"methods": ["AM05", "BLYP", "PBE", "revPBE", "RPBE", "B3LYP", "HSE06", "PBE0", "HSE06, corrected for spin–orbit coupling"], "note": "Its relaxation moved far from the starting structure, so its bonding may differ from the real crystal's."}]}}